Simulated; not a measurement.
{"formula": "Lu4O4Se3", "space_group": "Amm2", "property": "electric field gradients and quadrupole couplings", "method": {"name": "r²SCAN", "program": "dft", "known_error": "In our tests on 74 crystals, 83 quadrupole couplings of various elements lay typically 10% from the measured ones, and within 25% four times in five, though small ones can be far off."}, "notes": ["The gradients are for atoms at rest. Vzz is the tensor's principal value of largest size. A coupling is the size of eQVzz/h, for the isotope's tabulated quadrupole moment Q (Stone, IAEA, INDC(NDS)-0833, 2021). A site's number counts its element's sites in the structure's order.", "Spin–orbit coupling is left out, which can move the gradients at and beside Lu. In our tests it moved some heavy elements' by next to nothing, and Bi's in Bi₂Se₃ by over half.", "The remaining notes are on the crystal's structure and ground state.", "The gap in r²SCAN is typically 20 to 30% too narrow, by our tests."], "values": {"sites": {"Lu1": {"Vzz_1e21_V_per_m2": -19.9, "asymmetry": 0.3, "isotope": "175Lu", "quadrupole_coupling_size_MHz": 1676, "highest_NQR_line_MHz": 356}, "Lu2": {"Vzz_1e21_V_per_m2": 20.6, "asymmetry": 0.43, "isotope": "175Lu", "quadrupole_coupling_size_MHz": 1735, "highest_NQR_line_MHz": 365}, "Lu3": {"Vzz_1e21_V_per_m2": 18.7, "asymmetry": 0.06, "isotope": "175Lu", "quadrupole_coupling_size_MHz": 1582, "highest_NQR_line_MHz": 339}, "O1": {"Vzz_1e21_V_per_m2": -0.9, "asymmetry": 0.75, "Vzz_axis": "along b", "isotope": "17O", "quadrupole_coupling_size_MHz": 0.559, "highest_NQR_line_MHz": 0.154}, "O2": {"Vzz_1e21_V_per_m2": 0.38, "asymmetry": 0.28, "Vzz_axis": "along a", "isotope": "17O", "quadrupole_coupling_size_MHz": 0.236, "highest_NQR_line_MHz": 0.07}, "O3": {"Vzz_1e21_V_per_m2": -0.28, "asymmetry": 0.62, "Vzz_axis": "along b", "isotope": "17O", "quadrupole_coupling_size_MHz": 0.175, "highest_NQR_line_MHz": 0.049}, "Se1": {"Vzz_1e21_V_per_m2": 12.3, "asymmetry": 0.22}, "Se2": {"Vzz_1e21_V_per_m2": 47.1, "asymmetry": 0.0}}}, "structure": {"cell": {"a": 8.221, "b": 3.746, "c": 12.145}, "sites": [["Lu", "2a", 0, 0, 0], ["Lu", "2b", 0.5, 0, 0.0145], ["Lu", "4c", 0.2387, 0, 0.6742], ["O", "2a", 0, 0, 0.5879], ["O", "2b", 0.5, 0, 0.6118], ["O", "4c", 0.2454, 0, 0.0788], ["Se", "2a", 0, 0, 0.3121], ["Se", "4c", 0.3513, 0, 0.3478]], "relaxed_in": "r²SCAN", "starting_structure": "a calculated one from the Alexandria database"}, "ground_state": {"method": "r²SCAN", "program": "dft", "energy_above_hull_meV_per_atom": 27, "magnetic_order": "none"}, "notes_on_the_results": {"notes": ["By Löwdin's projections, O1's p orbital along the axis of Vzz holds 1.67 electrons, and the two across it 1.66 each on average; O2's p orbital along the axis of Vzz holds 1.66 electrons, and the two across it 1.67 each on average; O3's p orbital along the axis of Vzz holds 1.66 electrons, and the two across it 1.67 each on average. These counts move charge from anions to cations, so they compare only between sites with like neighbours, and to about 0.03 electron. In our tests an imbalance of under 0.2 electron followed the gradient poorly."]}, "run_times": {"this_property": ["r²SCAN single point with electric field gradients (11 atoms, 240 k-points): 42 s on 4 vCPUs (Intel Xeon).", "r²SCAN single point (11 atoms, 240 k-points): 2.2 min on 4 vCPUs (Intel Xeon).", "Together these used 12 vCPU-minutes."]}}